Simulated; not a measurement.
{"formula": "AgScSe2", "space_group": "R3m", "property": "band gap", "method": {"name": "HSE06, without phonons or spin–orbit coupling, but for the values that name the coupling", "program": "dft", "known_error": "In our tests on 80 compounds of Cu or Ag, HSE06 missed the measured gap by 0.35 eV on average, and was usually too narrow."}, "notes": ["The change that spin–orbit coupling makes to the gap is from HSE06 made self-consistent with it.", "Coordinates of k are in the reciprocal axes of the conventional cell."], "caution": "The crystal's structure or ground state is in some doubt; see the notes after the results.", "structure": {"cell": {"a": 3.925, "c": 21.397}, "sites": [["Ag", "3a", 0, 0, 0], ["Sc", "3a", 0, 0, 0.1481], ["Se", "3a", 0, 0, 0.407], ["Se", "3a", 0, 0, 0.8811]], "relaxed_in": "r²SCAN", "starting_structure": "a guess, made by putting other elements into another crystal's structure, and relaxing or resizing it with learned potentials"}, "values": {"band_gap_eV": 1.73, "gap_type": "indirect", "valence_top_at": "Γ", "conduction_bottom_at": "zone-boundary point k = (0, 0.5, 1)", "least_direct_gap_eV": 2.45, "least_direct_gap_at": "Γ", "band_gap_with_spin_orbit_eV": 1.58, "least_direct_gap_with_spin_orbit_eV": 2.3}, "ground_state": {"method": "r²SCAN", "program": "dft", "energy_above_hull_meV_per_atom": 8, "band_gap_eV": 1.18, "magnetic_order": "none"}, "notes_on_the_results": {"notes": ["The remaining notes are on the crystal's structure and ground state.", "Another structure of this formula, one from the Materials Project in space group P-3m1, lies 8 meV per atom below the crystal."]}, "run_times": {"this_property": ["HSE06 single point with band energies (4 atoms, 196 k-points, bands at 2 k-points): 22 s on 16 vCPUs (AMD EPYC).", "r²SCAN+SOC single point with band energies (4 atoms, 64 k-points, with a search for the band edges over many further k-points): 7 s on 16 vCPUs (AMD EPYC).", "HSE06+SOC single point with band energies (4 atoms, 196 k-points, bands at 1 k-point): 90 s on 16 vCPUs (AMD EPYC).", "Together these used 32 vCPU-minutes."]}}